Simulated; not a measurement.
{"formula": "GeO2", "space_group": "P4_2/mnm", "property": "a dopant's or impurity's charge states, levels and formation energy", "of": {"defect": "Al on Ge's site"}, "series": ["Guests on Ge's site in GeO2 (P4_2/mnm)", "Al on Ge's site in different crystals"], "results": {"r²SCAN": {"method": {"name": "r²SCAN supercell at one k-point, searched from several starting structures in PBEsol, corrected for its size, and set against HSE06's band edges, with the energies of the states that are stable or nearly so from a larger supercell of 234 atoms", "program": "VASP 6.6.1 for the supercells and the alignment of the band edges, and our DFT code for the host's permittivities, gap in HSE06 and competing phases, with our own scripts for the search, the relaxations and the size correction", "known_error": "As it's run here, 23 levels of single acceptors were 0.20 eV from measured ones on average, or 48% of their mean depth, and mostly too deep. It gave no value for 1 more, which may be the harder ones. The tests of the method as it's run here weren't blind: the calculation, and our rules for which values count, were refined after results on those cases had been seen, though nothing was fitted to them. With earlier builds and no larger supercell, a blind test missed our pass mark on 15 acceptors, whose depths were 0.20 eV from measured ones on average (75% of the mean depth), and mostly too large. Localised holes have come out as much as 0.8 eV too deep, which for Zn in Ga₂O₃ was 108% of the measured depth. Formation energies were checked only for 8 interstitial 3d metals in Si, and were 0.43 eV (16%) from measured ones on average, and mostly too low.", "formation_energies": "They are VASP's, all raised by 0.10 eV, which is our DFT code's difference from it on single points at a charge of −1, each with its own elements. That is because VASP's PAW files here are lighter."}, "values": {"host_band_gap_in_HSE06_eV": 3.76, "stable_charges": [0, -1], "further_charges_may_be_stable": true, "transition_levels": [{"charges": "0/-1", "rests_on": "the carrier's orbital in the distorted cell without it, which avoids self-interaction", "above_valence_band_eV": 0.68, "below_conduction_band_eV": 3.07, "kind": "hole localised at the defect"}], "formation_energy_with_fermi_level_at_valence_band_top_eV": {"+1": 2.56, "0": 1.61, "-1": 2.29}, "formation_energy_with_fermi_level_in_mid_gap_eV": 0.41, "growth_for_these_energies": {"favours_the_defect": "most", "chemical_potentials_from_elements_at_0_K_eV": {"Al": -6.67, "Ge": -3.25}, "in_equilibrium_with": ["O₂ gas at 1000 K and 1 bar", "solid Al₂GeO₅ (structure by analogy)"]}, "unpaired_electrons": {"0": 1, "-1": 0}, "capture_of_a_carrier": {"charge_before": 0, "captures": "electron", "zero_phonon_line_eV": 3.07, "relaxation_energy_eV": 1.03, "mean_phonon_energy_meV": 67, "huang_rhys_factor": 15.3, "classical_barrier_to_nonradiative_capture_eV": 1.01, "emission_peak_if_radiative_eV": 2.04, "emission_width_at_300_K_eV": 0.67}}, "bader_charges": {"method": "Bader's partition of r²SCAN's density in our DFT code, on VASP's structures and spins, in units of e. They are usually much smaller than formal charges.", "by_the_cell's_charge": {"−1": {"guest": 2.61, "atom_that_it_replaces": 2.61, "nearest_neighbours": [{"element": "O", "count": 6, "mean_charge": -1.4, "in_the_perfect_crystal": -1.3}]}}}, "second_code": {"method": "Our DFT code repeated the stable states in r²SCAN as single points on VASP's structures and spins, with its own PAW files and its own energies of the elements. It then searched each for a lower electronic state, with the spin free and the atoms held. The structures, the band edges, any change in a larger supercell and any hydrogen-like estimate are taken from the first calculation, so those aren't checked. For a localised carrier only the closed shell at its structure was repeated, since its energy is taken from that.", "levels_above_valence_band": {"(0/−1)": {"VASP_eV": 0.68, "dft_eV": 0.68, "difference_as_percent_of_the_gap": -0.2}}, "formation_energy_from_the_elements_in_mid_gap": {"VASP_eV": -3.1, "dft_eV": -3.0, "difference_as_percent": 3.1}, "search_by_charge": {"−1": "It found no state more than 0.05 eV lower."}}}, "HSE06": {"method": {"name": "HSE06 supercell at one k-point, with the atoms relaxed from where r²SCAN left them after a search in PBEsol, and corrected for its size, with r²SCAN's changes of energy in a larger supercell of 234 atoms", "program": "Our DFT code, after the semilocal runs in VASP 6.6.1, with our own scripts for the search, the relaxations and the size correction", "known_error": "As it's run here, 22 levels of single acceptors were 0.12 eV from measured ones on average, or 29% of their mean depth. It gave no value for 2 more, which may be the harder ones. The tests of the method as it's run here weren't blind: the calculation, and our rules for which values count, were refined after results on those cases had been seen, though nothing was fitted to them. It usually binds a localised hole less deeply than the study in r²SCAN does."}, "values": {"host_band_gap_eV": 3.78, "stable_charges": [0, -1], "further_charges_may_be_stable": true, "transition_levels": [{"charges": "0/-1", "above_valence_band_eV": 0.23, "below_conduction_band_eV": 3.54}], "capture_of_a_carrier": {"charge_before": 0, "captures": "electron", "zero_phonon_line_eV": 3.54, "relaxation_energy_eV": 1.24, "mean_phonon_energy_meV": 66, "huang_rhys_factor": 18.8, "classical_barrier_to_nonradiative_capture_eV": 1.07, "emission_peak_if_radiative_eV": 2.3, "emission_width_at_300_K_eV": 0.73}}}, "DD-RSH-CAM": {"method": {"name": "DD-RSH-CAM supercell at one k-point, with the atoms relaxed from where r²SCAN left them after a search in PBEsol, and from its own state with a further hole, and corrected for its size, with r²SCAN's changes of energy in a larger supercell of 234 atoms", "program": "Our DFT code, after the semilocal runs in VASP 6.6.1, with our own scripts for the search, the relaxations and the size correction", "known_error": "As it's run here, 20 levels of single acceptors were 0.53 eV from measured ones on average, or 122% of their mean depth, and mostly too deep. We count that as a miss. It gave no value for 4 more, which may be the harder ones. The tests of the method as it's run here weren't blind: the calculation, and our rules for which values count, were refined after results on those cases had been seen, though nothing was fitted to them. Localised holes have come out over 1 eV too deep, which for Li in MgO is over 150% of the measured depth."}, "values": {"host_band_gap_eV": 5.19, "stable_charges": [1, 0, -1], "further_charges_may_be_stable": true, "transition_levels": [{"charges": "+1/0", "above_valence_band_eV": 1.24, "below_conduction_band_eV": 3.95}, {"charges": "0/-1", "above_valence_band_eV": 1.44, "below_conduction_band_eV": 3.76}], "capture_of_a_carrier": {"charge_before": 0, "captures": "electron", "zero_phonon_line_eV": 3.76, "relaxation_energy_eV": 1.58, "mean_phonon_energy_meV": 63, "huang_rhys_factor": 25.2, "classical_barrier_to_nonradiative_capture_eV": 0.75, "emission_peak_if_radiative_eV": 2.18, "emission_width_at_300_K_eV": 0.81}}}}, "agreement": "The functionals r²SCAN, HSE06 and DD-RSH-CAM agree that this defect can turn negative (an acceptor level), but not on whether it can also turn positive (a donor level): in r²SCAN and HSE06 it is stable at a charge of 0 and −1; in DD-RSH-CAM at +1, 0 and −1. A level counts here however deep it is, and needn't dope the crystal. Further charges may be stable in each. The one level that can be compared is (0/−1): r²SCAN, HSE06 and DD-RSH-CAM put it 18%, 6% and 28% of the way up their gaps, and differ by 22% of the gap. These results aren't independent: the hybrids start from r²SCAN's structures and spins, from each other's, or from their own with a further hole, and try no other charge, and r²SCAN takes HSE06's band edges. At a charge of +1 their spins differ, with a net moment of 0 μB in r²SCAN, 0 μB in HSE06 and 2 μB in DD-RSH-CAM.", "formation_energy_from_the_elements_in_mid_gap": {"about": "The guest comes from its element at 0 K, and any atom that it replaces returns to its own, so no compound limits their chemical potentials. The Fermi level is in the middle of HSE06's gap, and each method has its own lowest charge there. The elements have r²SCAN's structures and magnetic orders in each method, but for weak moments and moves worth under 0.05 eV, and any change that r²SCAN found in a larger supercell is added in each, unless the notes on HSE06 say otherwise. Unless it's noted otherwise, the r²SCAN and rev-vdW-DF2 values are VASP's, shifted by our DFT code's difference from it on single points in r²SCAN. The HSE06 value comes from the same code and supercells as its levels, with no dispersion forces. The rev-vdW-DF2 value comes from single points in VASP on r²SCAN's structures and spins, at each charge within 0.5 eV of the lowest in r²SCAN. HSE06's and rev-vdW-DF2's formation energies haven't been checked against measurements.", "r²SCAN": {"program": "VASP, shifted towards our DFT code", "charge": -1, "energy_eV": -3.0}, "HSE06": {"program": "our DFT code", "charge": -1, "energy_eV": -2.91, "by_charge_with_fermi_level_at_valence_band_top_eV": {"0": -1.25, "−1": -1.02}}, "rev-vdW-DF2": {"program": "VASP, shifted towards our DFT code", "charge": -1, "energy_eV": -3.01}, "agreement": {"on_the_sign": "they agree", "spread_eV": 0.1, "spread_as_percent_of_the_mean_size": 3}}, "explaining_quantities": {"about": "These are for the first supercell, and the charges that came out stable, except those whose energy is only an estimate. Each functional relaxes from the last one's structure, and stops once it's predicted to gain under 8 meV more (16 in r²SCAN, after its first step), so distances may be a few hundredths of an Å off its own minimum, or still the last one's. One k-point can split bonds that should be equal, by as much as 6% for a soft centre in a narrow gap, and so a splitting of that size doesn't show a real distortion. A guest's move off its site may be false too. Orbitals are Kohn–Sham ones at the supercell's one k-point, which misses the band edges, and count from that functional's own valence-band top with no correction for the cell's charge, so they aren't transition levels. The nearest atoms needn't all be bonded.", "host_band_edges_on_r²SCAN's_structure_with_the_mean_potentials_aligned": {"r²SCAN": {"valence_band_top_eV": 0.0, "conduction_band_bottom_eV": 2.48}, "HSE06": {"valence_band_top_eV": -0.94, "conduction_band_bottom_eV": 2.82}}, "host_static_permittivity_in_r²SCAN_principal_values": [10.5, 14.3, 14.3], "r²SCAN": {"moments_and_shares": "within VASP's atomic spheres", "nearest_atoms_of_the_replaced_atom_Å": {"O": [1.88, 1.88, 1.88, 1.88, 1.9, 1.9]}, "by_charge": {"0": {"nearest_atoms_Å": {"O": [1.83, 1.87, 1.87, 1.89, 1.89, 1.96]}, "guest_off_its_site_Å": 0.08, "largest_move_of_a_host_atom_Å": 0.1, "percent_of_the_trapped_carrier_on_the_guest": 0}, "-1": {"no_atom_moved_in_this_functional": true, "nearest_atoms_Å": {"O": [1.87, 1.87, 1.87, 1.87, 1.9, 1.9]}, "guest_off_its_site_Å": 0.0, "largest_move_of_a_host_atom_Å": 0.04, "the_cell's_moment_μB": 0, "highest_filled_orbital": {"eV": -0.07, "percent_on_the_guest": 0}, "lowest_empty_orbital": {"eV": 3.59, "percent_on_the_guest": 0}}}}, "HSE06": {"moments_and_shares": "Hirshfeld's and Voronoi's, in our DFT code", "nearest_atoms_of_the_replaced_atom_Å": {"O": [1.88, 1.88, 1.88, 1.88, 1.91, 1.91]}, "by_charge": {"0": {"nearest_atoms_Å": {"O": [1.83, 1.88, 1.88, 1.91, 1.91, 1.97]}, "guest_off_its_site_Å": 0.09, "largest_move_of_a_host_atom_Å": 0.12, "the_cell's_moment_μB": 1, "moment_on_the_guest_μB": 0.01, "highest_filled_orbital": {"eV": -0.16, "percent_on_the_guest": 0}, "lowest_empty_orbital": {"eV": 1.1, "percent_on_the_guest": 0}}, "-1": {"nearest_atoms_Å": {"O": [1.89, 1.89, 1.89, 1.89, 1.93, 1.93]}, "guest_off_its_site_Å": 0.0, "largest_move_of_a_host_atom_Å": 0.04, "the_cell's_moment_μB": 0, "highest_filled_orbital": {"eV": -0.11, "percent_on_the_guest": 0}, "lowest_empty_orbital": {"eV": 4.94, "percent_on_the_guest": 0}}}}, "DD-RSH-CAM": {"moments_and_shares": "Hirshfeld's and Voronoi's, in our DFT code", "nearest_atoms_of_the_replaced_atom_Å": {"O": [1.87, 1.87, 1.87, 1.87, 1.92, 1.92]}, "by_charge": {"+1": {"nearest_atoms_Å": {"O": [1.81, 1.81, 1.9, 1.9, 2.0, 2.01]}, "guest_off_its_site_Å": 0.2, "largest_move_of_a_host_atom_Å": 0.16, "the_cell's_moment_μB": 2, "moment_on_the_guest_μB": 0.02, "highest_filled_orbital": {"eV": -0.21, "percent_on_the_guest": 0}, "lowest_empty_orbital": {"eV": 3.67, "percent_on_the_guest": 1}}, "0": {"nearest_atoms_Å": {"O": [1.82, 1.89, 1.89, 1.92, 1.92, 2.0]}, "guest_off_its_site_Å": 0.11, "largest_move_of_a_host_atom_Å": 0.16, "the_cell's_moment_μB": 1, "moment_on_the_guest_μB": 0.01, "highest_filled_orbital": {"eV": -0.17, "percent_on_the_guest": 0}, "lowest_empty_orbital": {"eV": 3.64, "percent_on_the_guest": 1}}, "-1": {"nearest_atoms_Å": {"O": [1.89, 1.89, 1.89, 1.89, 1.94, 1.94]}, "guest_off_its_site_Å": 0.0, "largest_move_of_a_host_atom_Å": 0.04, "the_cell's_moment_μB": 0, "highest_filled_orbital": {"eV": -0.11, "percent_on_the_guest": 0}, "lowest_empty_orbital": {"eV": 6.47, "percent_on_the_guest": 0}}}}}, "structure": {"host": {"relaxed_in": "r²SCAN", "relaxed_by": "our DFT code", "cell": {"a": 4.412, "c": 2.87}, "sites": [["Ge", "2a", 0, 0, 0], ["O", "4f", 0.3061, 0.3061, 0]], "starting_structure": "a measured one from the Crystallography Open Database"}, "defect_in_r²SCAN": {"supercell_vectors_Å": [[0.0, 8.823, -5.74], [8.823, 0.0, -5.74], [-8.823, 0.0, -5.74]], "the_16_nearest_atoms_from_the_guest_by_charge_Å": {"0": [["O", -0.83, 0.83, -1.4], ["O", -0.81, 0.81, 1.48], ["O", 0.89, -0.89, -1.38], ["O", 1.39, 1.29, 0.06], ["O", -1.29, -1.39, 0.06], ["O", 0.91, -0.91, 1.47], ["Ge", 0.04, -0.04, -2.8], ["Ge", -0.01, 0.02, 2.94], ["O", -3.03, 1.31, 0.05], ["O", -1.31, 3.03, 0.05], ["Ge", -2.15, 2.15, -1.39], ["Ge", -2.15, 2.15, 1.48], ["Ge", -2.14, -2.24, -1.37], ["Ge", 2.24, 2.15, -1.37], ["O", 1.39, -3.1, 0.06], ["O", 3.1, -1.39, 0.06]], "-1": [["O", -0.86, 0.86, 1.42], ["O", 0.85, -0.86, 1.42], ["O", 0.86, -0.86, -1.42], ["O", -0.86, 0.86, -1.42], ["O", 1.34, 1.34, 0.0], ["O", -1.35, -1.35, 0.0], ["Ge", 0.0, 0.0, -2.83], ["Ge", 0.0, 0.0, 2.83], ["O", 3.07, -1.36, 0.0], ["O", -1.36, 3.07, 0.0], ["O", -3.08, 1.36, 0.0], ["O", 1.36, -3.08, 0.0], ["Ge", -2.18, 2.18, 1.44], ["Ge", -2.18, 2.18, -1.44], ["Ge", 2.18, -2.18, 1.44], ["Ge", 2.18, -2.18, -1.44]]}}}, "notes": {"on all the methods": ["Charges from +1 to −1 were calculated, in a supercell of 96 atoms whose images lie 10.5 Å apart. There, at one mean-value k-point, away from Γ, VASP relaxed 16 defect structures with PBEsol, and then, with r²SCAN, the best at each charge that the defect held. A relaxation stops, often at its first step in the second functional, once it is predicted to gain under 4 meV more in the first or 8 meV in the second (16 after its first step), and that gain is counted. One that runs out of steps may have up to 50 meV left. The size correction (after Kumagai and Oba) uses a static permittivity of 10.5 to 14.3 by axis. Of the structures in PBEsol, 4 began from random distortions, at a charge of −1. Where PBEsol left other forms near the best there, the lowest few were relaxed in r²SCAN too. That stage found no clearly lower state that is counted.", "Only the nearest neighbours are listed, so longer bonds may be left out.", "Every value leaves out spin–orbit coupling, which in r²SCAN hardly changes the host's gap.", "The host was relaxed with its symmetry kept. On a coarser k-mesh that both codes took, VASP's gap with the supercell's PAW files differs from our DFT code's in HSE06 by −0.042 eV (−1.1%), and in DD-RSH-CAM by −0.134 eV (−2.6%). The conduction-band bottom is set by our DFT code's gap, so depths below it from VASP's cells would change by as much against VASP's own.", "DD-RSH-CAM's share of exact exchange comes from the electronic permittivity in r²SCAN, and wasn't made self-consistent. Fitted to the screening in the random-phase approximation on r²SCAN's bands, its inverse range is 1.53 Å⁻¹.", "The search can still miss a lower structure. In 91 settled defects of a random sample, twelve further random starting structures at each charge that they held lowered the least energy at some Fermi level by over 0.1 eV in 11, in r²SCAN's first supercell. The median of those falls was 0.4 eV (17% of the gap), and the largest 1.9 eV. Counting unstable charges too, 27 of 424 states fell by over 0.1 eV. This record's values include no such further random structures.", "To scale any error here, 0.1 eV is 2.7% of this crystal's gap in HSE06. The tests and other runs of ours that the methods' notes cite mostly used earlier builds of the programs."], "on r²SCAN": ["Aligned by the mean electrostatic potential, HSE06's valence-band top lies 0.94 eV below r²SCAN's, and its conduction-band bottom 0.34 eV above r²SCAN's, whose gap is 2.48 eV with the supercell's settings. Unless it is said below, a deep level stays put while those edges move, so its depth changes by that edge's shift.", "With r²SCAN, VASP also relaxed the states that are stable or nearly so in a larger supercell, of 234 atoms whose images lie 13.5 Å apart, and corrected them likewise. That changed their energies by 0.00 eV at 0 with the hole trapped and −0.02 eV at −1. The results include those changes, while the structures and the relaxation that follows a capture are the first cell's. Any other charge takes the change of the nearest one that was repeated without a trapped carrier. Counting from the valence-band top, the first cell alone gave (0/−1) at 0.71 eV.", "At the level (0/−1) the hole is localised on a single O (one with 1 Al and 2 Ge neighbours). Its energy is taken from the orbital that it empties, in the distorted cell with that orbital filled, since r²SCAN would spread it out, and moves with the valence-band top from r²SCAN to HSE06. It isn't known whether the defect can turn positive, since no starting structure put a second hole into the first one's distortion.", "At a charge of −1, it has 6 O at 1.87 to 1.90 Å, where Ge had 6 O at 1.88 to 1.91 Å. At a charge of 0 the defect has the localised hole. 72% of its orbital is on one O. The O's 2 bonds to Ge, of 1.87 Å, lengthen by 0.11 Å, and its bond to Al, of 1.87 Å, lengthens by 0.09 Å.", "At a charge of 0 the defect can capture an electron from the conduction-band bottom, which frees 3.07 eV. The atoms then move, by 1.7 amu^½ Å in mass-weighted distance, and give 1.03 eV to phonons, so the emission peaks at 2.04 eV. Of that relaxation, 0.33 eV is the correction for the cell's size, mostly for the ions' polarisation beyond it. The motion and its forces are only those within the cell. By the forces that set off that motion, the phonons' mean energy is 67 meV, and so the Huang–Rhys factor is 15. That makes the band 0.62 eV wide at half its height in the cold, and 0.67 eV at 300 K. The two states' parabolas cross 1.0 eV up, which is the classical barrier to capture without light. Any error in HSE06's gap passes into these energies. Stiff modes rule the phonons' mean energy, so the Huang–Rhys factor is a lower bound. In our tests of an earlier version of this method in GaN, emission peaks were 0.15 to 0.9 eV too low, or 4 to 26% of its gap.", "O₂ is taken as no richer than at 1000 K and 1 bar, and all else is at 0 K. With the Fermi level less than 1.46 eV below the conduction-band bottom its energy is below zero, so it would form until it had pushed the Fermi level back.", "HSE06 often makes so wide a gap too narrow, by a few tenths of an eV or, in the widest, by over 2 eV, so levels may lie further from one edge or both than is given, and one just inside the true gap may be missed. The edges' error also passes into the formation energies of charged states, and of those with a shallow or localised carrier.", "The chemical potentials rest on energies at 0 K in r²SCAN, by our DFT code, of the elements, the host and any competing phases, each relaxed within its symmetry and searched for lower magnetic states in small cells. Those phases were picked from lists of known and predicted crystals by earlier calculations and learned potentials' estimates, so one may have been missed. Unmeasured cells that seem to be only the host with a little of the guest weren't counted.", "The potentials depend on a compound of which our lists have no measured structure. If it isn't really so stable, the defect would usually cost less."], "on HSE06": ["Our DFT code then relaxed the perfect cell and four of the defect's structures in HSE06, on the same lattice. The perfect cell's atoms moved by up to 0.01 Å, which gained 0.04 eV, and the defect's structures were given the same moves beforehand. The valence-band top and the gap of 3.78 eV are HSE06's by our DFT code for the crystal's own cell, whose atoms were relaxed likewise, but on a k-mesh and with its symmetry kept. That widened the gap by 0.02 eV.", "At each structure's end our DFT code searched for a lower electronic state, with the net spin free. The atoms were held in that search, so it can miss a state that is lower only once they have moved. For the states that count it found none more than 0.03 eV lower.", "With r²SCAN, VASP also relaxed the states that are stable or nearly so in a larger supercell, of 234 atoms whose images lie 13.5 Å apart, and corrected them likewise. That changed their energies by 0.00 eV at 0 and −0.02 eV at −1. HSE06 wasn't run in that cell, and its energies at those charges are given the same changes. Any other charge takes the change of the nearest one that was repeated without a trapped carrier. Where its own hole is spread and not trapped, that state takes the change of the one without it.", "As the Fermi level rises through the gap, the defect's charge goes from 0 to −1. (0/−1) lies 0.23 eV above the valence-band top and 3.54 eV below the conduction-band bottom. No positive state was found to be stable in the gap (but no starting structure put a second hole into the first one's distortion).", "Counting from the valence-band top, the study from r²SCAN's energies, in HSE06's gap of 3.76 eV on r²SCAN's structure, has (0/−1) at 0.68 eV. That study's energy at a charge of 0 isn't plain r²SCAN's, whose self-interaction tends to spread a carrier. The trapped hole's energy is taken from its orbital, as calculated in the same structure without that carrier.", "At a charge of −1, it has 6 O at 1.89 to 1.93 Å, where Ge had 6 O at 1.87 to 1.92 Å. At a charge of 0, with one unpaired electron and 74% of the atoms' spin on one O, it has 6 O at 1.83 to 1.97 Å, where Ge had 6 O at 1.87 to 1.92 Å.", "At a charge of +1 it can rearrange, but the best such structure that was found misses being stable by 0.24 eV where it comes nearest: it has 6 O at 1.78 to 1.94 Å, where Ge had 6 O at 1.87 to 1.92 Å, and lies 0.3 Å off the site, and one O atom has moved 0.8 Å off its site, and two O have formed a bond of 1.48 Å.", "The defect's own relaxation in HSE06 gained 0.09 eV at +1, 0.03 eV at 0 and 0.04 eV at −1. With self-interaction taken out, the study in r²SCAN traps a hole 0.68 eV from the valence-band top, at a charge of 0. Methods can differ by half an eV or more on such a carrier, even on one structure.", "At a charge of 0 the defect can capture an electron from the conduction-band bottom, which frees 3.54 eV. The atoms then move, by 1.9 amu^½ Å in mass-weighted distance, and give 1.24 eV to phonons, so the emission peaks at 2.30 eV. Of that relaxation, 0.36 eV is the correction for the cell's size, mostly for the ions' polarisation beyond it. The motion and its forces are only those within the cell. By the forces that set off that motion, the phonons' mean energy is 66 meV, and so the Huang–Rhys factor is 19. That makes the band 0.67 eV wide at half its height in the cold, and 0.73 eV at 300 K. The two states' parabolas cross 1.1 eV up, which is the classical barrier to capture without light. Any error in HSE06's gap passes into these energies. Stiff modes rule the phonons' mean energy, so the Huang–Rhys factor is a lower bound. This hybrid's light, as it's calculated here, wasn't checked against measurement.", "HSE06 often makes so wide a gap too narrow, by a few tenths of an eV or, in the widest, by over 2 eV, so levels may lie further from one edge or both than is given, and one just inside the true gap may be missed.", "The search can miss holes that are trapped on separate anions, and the hybrid was given a further start for them only where its notes say so, on one choice of atoms. So a state with several holes may lie lower than any here, by some tenths of an eV or more, which would move or add levels on the valence band's side."], "on DD-RSH-CAM": ["Our DFT code then relaxed the perfect cell and five of the defect's structures in DD-RSH-CAM, on the same lattice. The perfect cell's atoms moved by up to 0.01 Å, which gained 0.12 eV, and the defect's structures were given the same moves beforehand. The valence-band top and the gap of 5.19 eV are DD-RSH-CAM's by our DFT code for the crystal's own cell, whose atoms were relaxed likewise, but on a k-mesh and with its symmetry kept. That widened the gap by 0.04 eV. DD-RSH-CAM's share of exact exchange falls from 100% at short range to 25% at long range, which is the inverse of the crystal's electronic permittivity, and is half way between at 0.3 Å.", "At each structure's end our DFT code searched for a lower electronic state, with the net spin free. The atoms were held in that search, so it can miss a state that is lower only once they have moved. For the states that count it found none more than 0.03 eV lower.", "At a charge of +1 the defect was also relaxed from this hybrid's state at a charge of 0, with a further hole put on another O nearby, which gave the state that counts, whose gain on relaxing is from there. It takes the larger supercell's change at 0, whatever is said of its own charge.", "With r²SCAN, VASP also relaxed the states that are stable or nearly so in a larger supercell, of 234 atoms whose images lie 13.5 Å apart, and corrected them likewise. That changed their energies by 0.00 eV at 0 and −0.02 eV at −1. DD-RSH-CAM wasn't run in that cell, and its energies at those charges are given the same changes. Any other charge takes the change of the nearest one that was repeated without a trapped carrier. Where its own hole is spread and not trapped, that state takes the change of the one without it.", "As the Fermi level rises through the gap, the defect's charge goes from +1 to 0, then −1. (+1/0) lies 1.24 eV above the valence-band top and 3.95 eV below the conduction-band bottom. (0/−1) lies 1.44 eV above the valence-band top and 3.76 eV below the conduction-band bottom.", "Counting from the valence-band top, the study from r²SCAN's energies, in HSE06's gap of 3.8 eV, has (0/−1) at 0.68 eV. That puts (0/−1) 3.07 eV below HSE06's conduction-band bottom. That study's energy at a charge of 0 isn't plain r²SCAN's, whose self-interaction tends to spread a carrier. The trapped hole's energy is taken from its orbital, as calculated in the same structure without that carrier.", "At a charge of −1, it has 6 O at 1.89 to 1.94 Å, where Ge had 6 O at 1.87 to 1.92 Å. At a charge of 0, with one unpaired electron and 86% of the atoms' spin on one O, it has 6 O at 1.82 to 2.00 Å, where Ge had 6 O at 1.87 to 1.92 Å. At a charge of +1, with two unpaired electrons and 86% of the atoms' spin on two O, it has 6 O at 1.81 to 2.01 Å, where Ge had 6 O at 1.87 to 1.92 Å.", "The defect's own relaxation in DD-RSH-CAM gained 0.60 eV at +1, 0.10 eV at 0 and 0.06 eV at −1. With self-interaction taken out, the study in r²SCAN traps a hole 0.68 eV from the valence-band top, at a charge of 0. Methods can differ by half an eV or more on such a carrier, even on one structure.", "At a charge of 0 the defect can capture an electron from the conduction-band bottom, which frees 3.76 eV. The atoms then move, by 2.4 amu^½ Å in mass-weighted distance, and give 1.58 eV to phonons, so the emission peaks at 2.18 eV. Of that relaxation, 0.37 eV is the correction for the cell's size, mostly for the ions' polarisation beyond it. The motion and its forces are only those within the cell. By the forces that set off that motion, the phonons' mean energy is 63 meV, and so the Huang–Rhys factor is 25. That makes the band 0.74 eV wide at half its height in the cold, and 0.81 eV at 300 K. The two states' parabolas cross 0.75 eV up, which is the classical barrier to capture without light. Any error in DD-RSH-CAM's gap passes into these energies. Stiff modes rule the phonons' mean energy, so the Huang–Rhys factor is a lower bound. This hybrid's light, as it's calculated here, wasn't checked against measurement.", "The charge 0 is stable by only 0.10 eV, which is within this method's error, so it may not be stable at all. In our tests on oxides of Zn, Cd or main-group metals, DD-RSH-CAM's gap was usually wider than the measured one, in nine of them by 0.7 eV on average. So this gap may be too wide, and levels may lie nearer one edge or both than is given.", "The search can miss holes that are trapped on separate anions, and the hybrid was given a further start for them only where its notes say so, on one choice of atoms. So a state with several holes may lie lower than any here, by some tenths of an eV or more, which would move or add levels on the valence band's side.", "A further hole began with its spin parallel to the others. "]}, "run_times": ["HSE06 single point, with a search for lower states, in our DFT code, 2 runs (96 atoms): 144 to 416 s each on 8 vCPUs (AMD EPYC).", "HSE06 relaxation, with a search for lower states, in our DFT code, 5 runs (96 atoms): 281 to 1,633 s each on 8 vCPUs (AMD EPYC, Intel Xeon).", "HSE06 band edges of the host in our DFT code (6 atoms): 5 s on 16 vCPUs (AMD EPYC).", "HSE06 relaxation of the host's own cell in our DFT code (6 atoms): 18 s on 8 vCPUs (AMD EPYC).", "HSE06 band edges of the host in our DFT code (6 atoms): 11 s on 8 vCPUs (AMD EPYC).", "DD-RSH-CAM single point, with a search for lower states, in our DFT code, 2 runs (96 atoms): 215 to 775 s each on 8 vCPUs (AMD EPYC, Intel Xeon).", "DD-RSH-CAM relaxation, with a search for lower states, in our DFT code, 6 runs (96 atoms): 439 to 7,678 s each on 8 vCPUs (AMD EPYC, Intel Xeon).", "DD-RSH-CAM band edges of the host in our DFT code (6 atoms): 8 s on 16 vCPUs (AMD EPYC).", "DD-RSH-CAM relaxation of the host's own cell in our DFT code (6 atoms): 23 s on 8 vCPUs (AMD EPYC).", "DD-RSH-CAM band edges of the host in our DFT code (6 atoms): 26 s on 8 vCPUs (AMD EPYC).", "HSE06 single point of a reference in our DFT code, 2 runs (1 to 2 atoms): 11 to 20 s each on 8 vCPUs (AMD EPYC).", "r²SCAN single point, with a search for lower states, in our DFT code, 3 runs (96 atoms): 43 to 431 s each on 8 vCPUs (AMD EPYC, Intel Xeon).", "r²SCAN single point of a reference in our DFT code, 2 runs (1 to 2 atoms): 3 to 4 s each on 8 vCPUs (AMD EPYC)."]}